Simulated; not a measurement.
{"formula": "Nb4GaAlC2", "space_group": "P-6m2", "property": "optical response and colour of a metal", "method": {"name": "r²SCAN", "program": "dft", "known_error": "In our tests on 21 metals, its reflectance near 633 nm missed the measured one by 4 percentage points in the median, but by 19 to 28 in copper, TiN and AuAl₂, and in an earlier test by 38 in VN."}, "notes": ["The spectrum is that of independent particles, without local fields or spin–orbit coupling. The free electrons' damping isn't calculated, but taken as 0.1 eV. The transitions between bands are smeared by 0.1 eV, and their lifetimes, which would smooth peaks and dips, are left out.", "A reflectance is a flat surface's at normal incidence, and the colour is that of its mirror reflection in daylight. They and ε are means over polarisations. The film is free-standing and has that mean ε, and the sunlight is AM1.5G. The sphere is far smaller than the wavelength, and a value for a range is a mean over photon energy. The dip is the lowest clear local minimum from 390 to 750 nm, and its place is only rough.", "The lowest plasmon is taken as the first energy at which ε₁ rises through zero with an ε₂ under 2, or under 5 if that zero is sharp. The strongest peak of energy loss can lie far higher. Over 8 eV ε₁ often grazes zero, so the plasmon can be many eV wide, and another zero could have counted. Its energy hasn't been tested against measurement."], "structure": {"cell": {"a": 3.117, "c": 13.781}, "sites": [["Nb", "2g", 0, 0, 0.3377], ["Nb", "2h", "1/3", "2/3", 0.158], ["Ga", "1a", 0, 0, 0], ["Al", "1d", "1/3", "2/3", 0.5], ["C", "2i", "2/3", "1/3", 0.2478]], "relaxed_in": "r²SCAN", "starting_structure": "a calculated one, made by putting other elements into a structure from the Materials Project or the Crystallography Open Database and relaxing it with the learned potential PET-OMat"}, "values": {"unscreened_plasma_energy_of_free_electrons_eV": 4.56, "least_unscreened_plasma_energy_over_polarisations_eV": 2.36, "polarisation_of_plasmon_and_onset": "across c", "lowest_plasmon_eV": 19.29, "interband_onset_eV": null, "reflectance_percent": {"450 nm": 46, "550 nm": 46, "633 nm": 46, "650 nm": 47}, "permittivity_at_633_nm": {"ε1": 6.5, "ε2": 16}, "dip_in_reflectance": {"wavelength_nm": 470, "reflectance_percent": 44}, "interband_ε2": {"0.5 eV": 26, "0.75 eV": 24, "1 eV": 20, "1.25 eV": 22, "1.5 eV": 19, "2 eV": 16, "3 eV": 23, "5 eV": 13}, "colour_CIELAB": {"L*": 74, "a*": 1, "b*": 0, "C*": 1}, "sunlight_absorbed_by_an_opaque_piece_percent": 47, "daylight_through_a_10_nm_film_percent": 27, "width_of_hyperbolic_range_eV": 0.0, "absorption_of_a_small_sphere_in_water_um2_per_um3": {"400 to 700 nm": 11, "700 to 1350 nm": 5.6}, "mean_interband_ε2_from_800_to_2500_nm": 22}, "ground_state": {"method": "r²SCAN", "program": "dft", "energy_above_hull_meV_per_atom": 4, "magnetic_order": "none"}, "notes_on_the_results": {"notes": ["The free electrons' plasma energy is 4.56 eV (5.3 across c and 2.4 along c). The plasmon is given for light polarised across c, where the crystal conducts best. That polarisation's ε₁ first rises through zero at 1.36 eV, but with an ε₂ of 21 that is too damped to count as a plasmon. The lowest zero that is sharp, or has little loss, is the plasmon at 19.29 eV.", "Up to 8 eV, the mean ε₂ of the transitions between bands has local peaks of 24 at 3.0 eV and 14 at 5.1 eV. For light polarised across c, the ε₂ of the transitions between bands is already over 1 at 0.3 eV, the lowest energy that is looked at, so no onset is given. A clear window, in which it stays under 1 just above the plasmon, is looked for only where the plasmon lies under 5 eV.", "Between 0.5 and 5 eV, a small sphere of it in water absorbs with its most prominent peak at 4.44 eV, where its cross-section for each volume is 37 μm² per μm³ and ε is −0.05 + 8.5i for the polarisation that absorbs most. The sphere's plasmon needs ε₁ near −3.5 and a small ε₂.", "From 0.39 eV to 1.35 eV, ε₁ is negative for one polarisation and positive for another, and that is the widest of several such stretches. But to count as hyperbolic it has to be larger in size than ε₂ in both, and no such range is 0.05 eV wide. Within that stretch it comes nearest at 0.82 eV, where ε is −22 + 28i across c and 16 + 20i along c."]}, "run_times": {"this_property": ["r²SCAN single point with independent-particle optics (8 atoms, 784 k-points, 96 bands, k·p interpolation between the k-points): 73 s on 4 vCPUs (AMD EPYC)."]}}